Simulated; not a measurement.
{"formula": "LaYNi3", "space_group": "Cmcm", "property": "electric field gradients and quadrupole couplings", "method": {"name": "r²SCAN", "program": "our DFT code", "known_error": "In our tests on 74 crystals, none a known magnet or with a U, 83 quadrupole couplings lay typically 10% from the measured ones, but small ones can be far off, and in four salts with nearly degenerate d orbitals Fe's Mössbauer splittings were mostly 1.6 to 3 times too large."}, "notes": ["The gradients are for atoms at rest. Vzz is the tensor's principal value of largest size. A coupling is the size of eQVzz/h, for the isotope's tabulated quadrupole moment Q (Stone, IAEA, INDC(NDS)-0833, 2021). A site's number counts its element's sites in the structure's order.", "The gradients are those of the magnetic state, whose order, uneven filling of the orbitals or slight distortion can give a site a gradient or an asymmetry that the structure's symmetry forbids. Where it makes a site's atoms differ, the largest is given. An NQR line leaves out the hyperfine field of that order, which would split it."], "caution": "Some of these results are doubtful; see the notes after them.", "values": {"sites": {"La": {"Vzz_1e21_V_per_m2": -7.39, "asymmetry": 0.03, "Vzz_axis": "along a", "isotope": "139La", "quadrupole_coupling_size_MHz": 36.8, "highest_NQR_line_MHz": 7.89}, "Y": {"Vzz_1e21_V_per_m2": -3.63, "asymmetry": 0.34}, "Ni1": {"Vzz_1e21_V_per_m2": 1.73, "asymmetry": 0.49, "isotope": "61Ni", "quadrupole_coupling_size_MHz": 6.77, "highest_NQR_line_MHz": 3.52}, "Ni2": {"Vzz_1e21_V_per_m2": 0.63, "asymmetry": 0.17, "isotope": "61Ni", "quadrupole_coupling_size_MHz": 2.46, "highest_NQR_line_MHz": 1.23}, "Ni3": {"Vzz_1e21_V_per_m2": -1.08, "asymmetry": 0.92, "isotope": "61Ni", "quadrupole_coupling_size_MHz": 4.21, "highest_NQR_line_MHz": 2.38}}}, "structure": {"cell": {"a": 3.997, "b": 24.258, "c": 4.01}, "sites": [["La", "4c", 0, 0.0721, 0.25], ["Y", "4c", 0, 0.7954, 0.25], ["Ni", "4c", 0, 0.3773, 0.25], ["Ni", "4c", 0, 0.4744, 0.25], ["Ni", "4c", 0, 0.6753, 0.25]], "relaxed_in": "r²SCAN", "starting_structure": "a calculated one from the Alexandria database"}, "ground_state": {"method": "r²SCAN", "program": "our DFT code", "energy_above_hull_meV_per_atom": 23, "magnetic_order": "antiferromagnetic", "kind_of_order_is_decided_in_this_method": false}, "notes_on_the_results": {"notes": ["The gradient at Ni1, Ni2 and Ni3 is less sure than the known error says. In our repeats of gradients over 0.3 × 10²¹ V/m² that passed our other checks, our DFT code's and VASP's sizes differed by over a quarter at 17 of 48 sites of Ni and 12 of 44 of Ir, against 4% of all others.", "At Y, Ni1, Ni2 and Ni3, a coarser mesh of k-points may change the gradient by up to a quarter, or by 0.04 × 10²¹ V/m² where it is small.", "Where the asymmetry is near 1, Vzz's sign and axis say little.", "The remaining notes are on the crystal's structure and ground state.", "The magnetic order is undecided, since the lowest states are too close to rank with confidence. Only some starts reach its moments, and DFT often gives such a metal moments that the real one lacks, so this one's may not be real."]}, "run_times": {"this_property": ["Our DFT code, r²SCAN single point with electric field gradients, 2 runs (20 atoms, spin-polarised): 1.8 min (240 k-points) and 3.1 min (480 k-points) on 16 vCPUs (AMD EPYC)."]}}